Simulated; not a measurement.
{"series": "added H, on Si(111), with one H on each top Si atom", "what_changes": "the coverage", "about": "These values are gathered from the members' own records, and the series may have further members that aren't given here. A pair of members is compared in the methods that have both. The methods disagree on it if two put it in opposite orders, each by more than any stated margin, and it's otherwise too close to tell if one is within that margin. Signs are counted likewise. A percentage is null where the mean size is within the margin. Agreement between methods doesn't show that they're right.", "quantities": [{"quantity": "the mean energy of 1/2 H₂(g) → H(surface), in eV", "methods_and_checks": ["r²SCAN+rVV10, on the lowest structures that a search on learned potentials and DFT's relaxations found. A mean or a change counts from the starting surface. RPBE, rev-vdW-DF2 and HSE06 are single points on the r²SCAN+rVV10 structures and lattice, and of those only rev-vdW-DF2 has dispersion. The cell keeps the untreated lattice, so a modified layer can be strained. Energies have no zero-point, thermal or spin–orbit terms, and none is a barrier. Against measurements, r²SCAN+rVV10 overbound atoms on metals by a mean 12% of their bonds (28% for halogens), where RPBE erred by 5%, and its shifts of levels were off by 38%. Both missed our marks. No binding energy was checked on a semiconductor."], "members": [{"member": "1.7 per nm², or 2/9 for each (1×1) cell of the unreconstructed face", "note": "Back bonds broken in the cell: 1. Added atoms that lie beneath a neighbour: 0. Atoms other than H, N, O, S and halogens that lie over 1.2 Å from the starting places that they best match: 1 Si (up to 1.5 Å).", "r²SCAN+rVV10": 0.29, "RPBE": 0.34, "rev-vdW-DF2": 0.29, "HSE06": 0.3}, {"member": "3.5 per nm², or 4/9 for each (1×1) cell of the unreconstructed face", "note": "Back bonds broken in the cell: 3. Added atoms that lie beneath a neighbour: 0. Atoms other than H, N, O, S and halogens that lie over 1.2 Å from the starting places that they best match: 1 Si (up to 4.5 Å; 1 lifted by over 1.5 Å, and at most 2.4). New bonds among the surface's own atoms: 1 Si–Si.", "r²SCAN+rVV10": 0.18, "RPBE": 0.25, "rev-vdW-DF2": 0.19, "HSE06": 0.17}, {"member": "5.2 per nm², or 2/3 for each (1×1) cell of the unreconstructed face", "note": "Back bonds broken in the cell: 4. Added atoms that lie beneath a neighbour: 0. Atoms other than H, N, O, S and halogens that lie over 1.2 Å from the starting places that they best match: 1 Si (up to 5.4 Å; 1 lifted by over 1.5 Å, and at most 3.1). New bonds among the surface's own atoms: 1 Si–Si.", "r²SCAN+rVV10": 0.09, "RPBE": 0.17, "rev-vdW-DF2": 0.11, "HSE06": 0.1}, {"member": "6.9 per nm², or 8/9 for each (1×1) cell of the unreconstructed face", "note": "Back bonds broken in the cell: 5. Added atoms that lie beneath a neighbour: 0. Atoms other than H, N, O, S and halogens that lie over 1.2 Å from the starting places that they best match: 2 Si (up to 5.2 Å; 2 lifted by over 1.5 Å, and at most 3.3). New bonds among the surface's own atoms: 1 Si–Si.", "r²SCAN+rVV10": 0.1, "RPBE": 0.15, "rev-vdW-DF2": 0.11, "HSE06": 0.1}, {"member": "10.4 per nm², or 4/3 for each (1×1) cell of the unreconstructed face", "note": "Back bonds broken in the cell: 6. Added atoms that lie beneath a neighbour: 0. Atoms other than H, N, O, S and halogens that lie over 1.2 Å from the starting places that they best match: 3 Si (up to 5.1 Å; 3 lifted by over 1.5 Å, and at most 3.6).", "r²SCAN+rVV10": 0.09, "RPBE": 0.13, "rev-vdW-DF2": 0.1, "HSE06": 0.08}], "agreement": {"margin": 0.03, "all methods": {"on_each_member's_sign": {"agree": 5, "disagree": 0}, "on_each_pair's_order": {"agree": 7, "disagree": 0, "too_close_to_tell": 3}}, "RPBE against r²SCAN+rVV10": {"on_each_member's_sign": {"agree": 5, "disagree": 0}, "on_each_pair's_order": {"agree": 7, "disagree": 0, "too_close_to_tell": 3}, "mean_difference": 0.058, "mean_absolute_difference_as_percent_of_the_mean_size": 38.7, "mean_absolute_difference_in_changes_between_members_as_percent_of_their_mean_size": 20.4}, "rev-vdW-DF2 against r²SCAN+rVV10": {"on_each_member's_sign": {"agree": 5, "disagree": 0}, "on_each_pair's_order": {"agree": 7, "disagree": 0, "too_close_to_tell": 3}, "mean_difference": 0.01, "mean_absolute_difference_as_percent_of_the_mean_size": 6.7, "mean_absolute_difference_in_changes_between_members_as_percent_of_their_mean_size": 8.2}, "HSE06 against r²SCAN+rVV10": {"on_each_member's_sign": {"agree": 5, "disagree": 0}, "on_each_pair's_order": {"agree": 7, "disagree": 0, "too_close_to_tell": 3}, "mean_difference": 0.0, "mean_absolute_difference_as_percent_of_the_mean_size": 5.3, "mean_absolute_difference_in_changes_between_members_as_percent_of_their_mean_size": 12.2}}}, {"quantity": "the rise of the vacuum level over the slab's inside, in eV", "methods_and_checks": ["r²SCAN+rVV10, on the lowest structures that a search on learned potentials and DFT's relaxations found. A mean or a change counts from the starting surface. RPBE, rev-vdW-DF2 and HSE06 are single points on the r²SCAN+rVV10 structures and lattice, and of those only rev-vdW-DF2 has dispersion. The cell keeps the untreated lattice, so a modified layer can be strained. Energies have no zero-point, thermal or spin–orbit terms, and none is a barrier. Against measurements, r²SCAN+rVV10 overbound atoms on metals by a mean 12% of their bonds (28% for halogens), where RPBE erred by 5%, and its shifts of levels were off by 38%. Both missed our marks. No binding energy was checked on a semiconductor. A rebuilt layer's shift of levels depends on the structure that its search ended in, which all the methods share. In 76 such layers a second search moved it by a mean 22% (0.24 eV) in r²SCAN+rVV10, and by up to 2 eV, with a change of sign. It moved 78 plain overlayers' shifts by a mean 4%, and seven of those by 0.05 to 0.5 eV."], "members": [{"member": "1.7 per nm², or 2/9 for each (1×1) cell of the unreconstructed face", "r²SCAN+rVV10": 0.13, "RPBE": 0.13, "rev-vdW-DF2": 0.13, "HSE06": 0.14}, {"member": "3.5 per nm², or 4/9 for each (1×1) cell of the unreconstructed face", "r²SCAN+rVV10": 0.0, "RPBE": 0.01, "rev-vdW-DF2": 0.0, "HSE06": 0.02}, {"member": "5.2 per nm², or 2/3 for each (1×1) cell of the unreconstructed face", "r²SCAN+rVV10": 0.08, "RPBE": 0.08, "rev-vdW-DF2": 0.07, "HSE06": 0.09}, {"member": "6.9 per nm², or 8/9 for each (1×1) cell of the unreconstructed face", "r²SCAN+rVV10": 0.03, "RPBE": 0.05, "rev-vdW-DF2": 0.03, "HSE06": 0.06}, {"member": "10.4 per nm², or 4/3 for each (1×1) cell of the unreconstructed face", "r²SCAN+rVV10": 0.05, "RPBE": 0.07, "rev-vdW-DF2": 0.04, "HSE06": 0.08}], "agreement": {"margin": 0.03, "all methods": {"on_each_member's_sign": {"agree": 3, "disagree": 0, "too_close_to_tell": 2}, "on_each_pair's_order": {"agree": 6, "disagree": 0, "too_close_to_tell": 4}}, "RPBE against r²SCAN+rVV10": {"on_each_member's_sign": {"agree": 3, "disagree": 0, "too_close_to_tell": 2}, "on_each_pair's_order": {"agree": 6, "disagree": 0, "too_close_to_tell": 4}, "mean_difference": 0.01, "mean_absolute_difference_as_percent_of_the_mean_size": 17.2, "mean_absolute_difference_in_changes_between_members_as_percent_of_their_mean_size": 19.4}, "rev-vdW-DF2 against r²SCAN+rVV10": {"on_each_member's_sign": {"agree": 3, "disagree": 0, "too_close_to_tell": 2}, "on_each_pair's_order": {"agree": 7, "disagree": 0, "too_close_to_tell": 3}, "mean_difference": -0.004, "mean_absolute_difference_as_percent_of_the_mean_size": 6.9, "mean_absolute_difference_in_changes_between_members_as_percent_of_their_mean_size": 9.7}, "HSE06 against r²SCAN+rVV10": {"on_each_member's_sign": {"agree": 3, "disagree": 0, "too_close_to_tell": 2}, "on_each_pair's_order": {"agree": 6, "disagree": 0, "too_close_to_tell": 4}, "mean_difference": 0.02, "mean_absolute_difference_as_percent_of_the_mean_size": 34.5, "mean_absolute_difference_in_changes_between_members_as_percent_of_their_mean_size": 19.4}}}, {"quantity": "the energy to take off SiH₂(g), in eV", "methods_and_checks": ["r²SCAN+rVV10. Each value is one local removal from the lowest structure that a search found, with ligands from within 5 Å. What stays behind was only relaxed, so a value is an upper bound, and can jump by several eV between members with the atom that was within reach and how well its hole heals. All the methods share those structures, so their agreement doesn't make such a jump a trend in etching. None has been checked against a measurement. RPBE, rev-vdW-DF2 and HSE06 are single points on the r²SCAN+rVV10 structures and lattice, and of those only rev-vdW-DF2 has dispersion. The cell keeps the untreated lattice, so a modified layer can be strained. Energies have no zero-point, thermal or spin–orbit terms, and none is a barrier."], "members": [{"member": "1.7 per nm², or 2/9 for each (1×1) cell of the unreconstructed face", "note": "Bonds cut: 3 Si–Si and 1 Si–H. It had 1 of its 2 ligands, and took 1 from other atoms.", "r²SCAN+rVV10": 4.69, "RPBE": 3.81, "rev-vdW-DF2": 4.2, "HSE06": 4.5}, {"member": "3.5 per nm², or 4/9 for each (1×1) cell of the unreconstructed face", "note": "Bonds cut: 1 Si–Si and 1 Si–H. It had 2 of its 2 ligands already.", "r²SCAN+rVV10": 3.01, "RPBE": 2.46, "rev-vdW-DF2": 2.77, "HSE06": 2.74}, {"member": "5.2 per nm², or 2/3 for each (1×1) cell of the unreconstructed face", "note": "Bonds cut: 1 Si–Si and 1 Si–H. It had 2 of its 2 ligands already.", "r²SCAN+rVV10": 3.03, "RPBE": 2.45, "rev-vdW-DF2": 2.78, "HSE06": 2.74}, {"member": "6.9 per nm², or 8/9 for each (1×1) cell of the unreconstructed face", "note": "Bonds cut: 1 Si–Si and 1 Si–H. It had 2 of its 2 ligands already. With the rest in its lowest known form it would be 2.81 eV in r²SCAN+rVV10.", "r²SCAN+rVV10": 2.91, "RPBE": 2.36, "rev-vdW-DF2": 2.67, "HSE06": 2.65}, {"member": "10.4 per nm², or 4/3 for each (1×1) cell of the unreconstructed face", "note": "Bonds cut: 1 Si–H and 1 Si–Si. It had 2 of its 2 ligands already.", "r²SCAN+rVV10": 2.86, "RPBE": 2.33, "rev-vdW-DF2": 2.6, "HSE06": 2.62}], "agreement": {"margin": 0.03, "all methods": {"on_each_member's_sign": {"agree": 5, "disagree": 0}, "on_each_pair's_order": {"agree": 8, "disagree": 0, "too_close_to_tell": 2}}, "RPBE against r²SCAN+rVV10": {"on_each_member's_sign": {"agree": 5, "disagree": 0}, "on_each_pair's_order": {"agree": 8, "disagree": 0, "too_close_to_tell": 2}, "mean_difference": -0.618, "mean_absolute_difference_as_percent_of_the_mean_size": 18.7, "mean_absolute_difference_in_changes_between_members_as_percent_of_their_mean_size": 19.3}, "rev-vdW-DF2 against r²SCAN+rVV10": {"on_each_member's_sign": {"agree": 5, "disagree": 0}, "on_each_pair's_order": {"agree": 9, "disagree": 0, "too_close_to_tell": 1}, "mean_difference": -0.296, "mean_absolute_difference_as_percent_of_the_mean_size": 9.0, "mean_absolute_difference_in_changes_between_members_as_percent_of_their_mean_size": 13.8}, "HSE06 against r²SCAN+rVV10": {"on_each_member's_sign": {"agree": 5, "disagree": 0}, "on_each_pair's_order": {"agree": 8, "disagree": 0, "too_close_to_tell": 2}, "mean_difference": -0.25, "mean_absolute_difference_as_percent_of_the_mean_size": 7.6, "mean_absolute_difference_in_changes_between_members_as_percent_of_their_mean_size": 6.1}}}, {"quantity": "the energy to take off SiH₄(g), in eV", "methods_and_checks": ["r²SCAN+rVV10. Each value is one local removal from the lowest structure that a search found, with ligands from within 5 Å. What stays behind was only relaxed, so a value is an upper bound, and can jump by several eV between members with the atom that was within reach and how well its hole heals. All the methods share those structures, so their agreement doesn't make such a jump a trend in etching. None has been checked against a measurement. RPBE, rev-vdW-DF2 and HSE06 are single points on the r²SCAN+rVV10 structures and lattice, and of those only rev-vdW-DF2 has dispersion. The cell keeps the untreated lattice, so a modified layer can be strained. Energies have no zero-point, thermal or spin–orbit terms, and none is a barrier."], "members": [{"member": "1.7 per nm², or 2/9 for each (1×1) cell of the unreconstructed face", "note": "Bonds cut: 3 Si–Si and 3 Si–H. It had 1 of its 4 ligands, and took 3 from other atoms. Its own record lists a doubt.", "r²SCAN+rVV10": 3.7, "RPBE": 2.88, "rev-vdW-DF2": 3.37, "HSE06": 3.78}, {"member": "3.5 per nm², or 4/9 for each (1×1) cell of the unreconstructed face", "note": "Bonds cut: 1 Si–Si and 1 Si–H. It had 3 of its 4 ligands, and took 1 from other atoms. With the rest in its lowest known form it would be 1.73 eV in r²SCAN+rVV10.", "r²SCAN+rVV10": 2.06, "RPBE": 1.35, "rev-vdW-DF2": 1.81, "HSE06": 1.92}, {"member": "5.2 per nm², or 2/3 for each (1×1) cell of the unreconstructed face", "note": "Bonds cut: 1 Si–Si and 1 Si–H. It had 3 of its 4 ligands, and took 1 from other atoms. With the rest in its lowest known form it would be 0.33 eV in r²SCAN+rVV10.", "r²SCAN+rVV10": 2.44, "RPBE": 1.98, "rev-vdW-DF2": 2.45, "HSE06": 2.35}, {"member": "6.9 per nm², or 8/9 for each (1×1) cell of the unreconstructed face", "note": "Bonds cut: 1 Si–Si and 1 Si–H. It had 3 of its 4 ligands, and took 1 from other atoms. With the rest in its lowest known form it would be -0.07 eV in r²SCAN+rVV10.", "r²SCAN+rVV10": 0.9, "RPBE": 0.41, "rev-vdW-DF2": 0.81, "HSE06": 0.71}, {"member": "10.4 per nm², or 4/3 for each (1×1) cell of the unreconstructed face", "note": "Bonds cut: 1 Si–H and 1 Si–Si. It had 3 of its 4 ligands, and took 1 from other atoms.", "r²SCAN+rVV10": 1.24, "RPBE": 0.61, "rev-vdW-DF2": 1.21, "HSE06": 0.99}], "agreement": {"margin": 0.03, "all methods": {"on_each_member's_sign": {"agree": 5, "disagree": 0}, "on_each_pair's_order": {"agree": 10, "disagree": 0}}, "RPBE against r²SCAN+rVV10": {"on_each_member's_sign": {"agree": 5, "disagree": 0}, "on_each_pair's_order": {"agree": 10, "disagree": 0}, "mean_difference": -0.622, "mean_absolute_difference_as_percent_of_the_mean_size": 30.1, "mean_absolute_difference_in_changes_between_members_as_percent_of_their_mean_size": 13.8}, "rev-vdW-DF2 against r²SCAN+rVV10": {"on_each_member's_sign": {"agree": 5, "disagree": 0}, "on_each_pair's_order": {"agree": 10, "disagree": 0}, "mean_difference": -0.138, "mean_absolute_difference_as_percent_of_the_mean_size": 6.9, "mean_absolute_difference_in_changes_between_members_as_percent_of_their_mean_size": 13.2}, "HSE06 against r²SCAN+rVV10": {"on_each_member's_sign": {"agree": 5, "disagree": 0}, "on_each_pair's_order": {"agree": 10, "disagree": 0}, "mean_difference": -0.118, "mean_absolute_difference_as_percent_of_the_mean_size": 7.3, "mean_absolute_difference_in_changes_between_members_as_percent_of_their_mean_size": 11.2}}}, {"quantity": "the energy to take off SiH₃(g), in eV", "methods_and_checks": ["r²SCAN+rVV10. Each value is one local removal from the lowest structure that a search found, with ligands from within 5 Å. What stays behind was only relaxed, so a value is an upper bound, and can jump by several eV between members with the atom that was within reach and how well its hole heals. All the methods share those structures, so their agreement doesn't make such a jump a trend in etching. None has been checked against a measurement. RPBE, rev-vdW-DF2 and HSE06 are single points on the r²SCAN+rVV10 structures and lattice, and of those only rev-vdW-DF2 has dispersion. The cell keeps the untreated lattice, so a modified layer can be strained. Energies have no zero-point, thermal or spin–orbit terms, and none is a barrier."], "members": [{"member": "3.5 per nm², or 4/9 for each (1×1) cell of the unreconstructed face", "note": "Bonds cut: 1 Si–Si and 2 Si–H. It had 3 of its 3 ligands, but by the net change it left 1 of those behind, and took 1 from other atoms.", "r²SCAN+rVV10": 2.66, "RPBE": 2.22, "rev-vdW-DF2": 2.69, "HSE06": 2.59}, {"member": "5.2 per nm², or 2/3 for each (1×1) cell of the unreconstructed face", "note": "Bonds cut: 1 Si–Si. It had 3 of its 3 ligands already.", "r²SCAN+rVV10": 3.03, "RPBE": 2.63, "rev-vdW-DF2": 3.08, "HSE06": 2.93}, {"member": "6.9 per nm², or 8/9 for each (1×1) cell of the unreconstructed face", "note": "Bonds cut: 1 Si–Si and 2 Si–H. It had 3 of its 3 ligands, but by the net change it left 1 of those behind, and took 1 from other atoms. With the rest in its lowest known form it would be 2.60 eV in r²SCAN+rVV10.", "r²SCAN+rVV10": 2.77, "RPBE": 2.4, "rev-vdW-DF2": 2.81, "HSE06": 2.73}, {"member": "10.4 per nm², or 4/3 for each (1×1) cell of the unreconstructed face", "note": "Bonds cut: 2 Si–H and 1 Si–Si. It had 3 of its 3 ligands, but by the net change it left 1 of those behind, and took 1 from other atoms.", "r²SCAN+rVV10": 2.68, "RPBE": 2.31, "rev-vdW-DF2": 2.72, "HSE06": 2.65}], "agreement": {"margin": 0.03, "all methods": {"on_each_member's_sign": {"agree": 4, "disagree": 0}, "on_each_pair's_order": {"agree": 5, "disagree": 0, "too_close_to_tell": 1}}, "RPBE against r²SCAN+rVV10": {"on_each_member's_sign": {"agree": 4, "disagree": 0}, "on_each_pair's_order": {"agree": 5, "disagree": 0, "too_close_to_tell": 1}, "mean_difference": -0.395, "mean_absolute_difference_as_percent_of_the_mean_size": 14.2, "mean_absolute_difference_in_changes_between_members_as_percent_of_their_mean_size": 20.0}, "rev-vdW-DF2 against r²SCAN+rVV10": {"on_each_member's_sign": {"agree": 4, "disagree": 0}, "on_each_pair's_order": {"agree": 5, "disagree": 0, "too_close_to_tell": 1}, "mean_difference": 0.04, "mean_absolute_difference_as_percent_of_the_mean_size": 1.4, "mean_absolute_difference_in_changes_between_members_as_percent_of_their_mean_size": 5.0}, "HSE06 against r²SCAN+rVV10": {"on_each_member's_sign": {"agree": 4, "disagree": 0}, "on_each_pair's_order": {"agree": 5, "disagree": 0, "too_close_to_tell": 1}, "mean_difference": -0.06, "mean_absolute_difference_as_percent_of_the_mean_size": 2.2, "mean_absolute_difference_in_changes_between_members_as_percent_of_their_mean_size": 20.0}}}]}